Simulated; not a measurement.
{"formula": "C10H24Cl2GeP2", "space_group": "C2/c", "property": "orbital make-up of the electronic states", "method": {"name": "r²SCAN+rVV10, with Löwdin's projections of the states", "program": "our DFT code", "known_error": "In our tests on 61 crystals, our DFT code and VASP agreed within 0.05 eV on a centre and 1 point on a share nine times in ten, but another choice of orbitals often changes a share by 10 to 60% of itself, and typically moves a centre by 0.1 eV, or by 0.3 for an early metal's d and 0.7 for a metal's p."}, "notes": ["Our DFT code projects the states on free atoms' orbitals, made orthogonal by Löwdin's method, and our own script averages over energy, so counts and shares are approximate.", "A shell's centre is the mean energy of the middle 80% of its filled states, over all its element's atoms, and its marks are the means around their 10% and 90% points. Its count includes its share of the bonds, so a formally empty shell has one too.", "Energies are from the valence-band top, and states are counted down to −12 eV, or −17 for Ge 4s, Ge 4p, C 2p, P 3p and Cl 3p. A shell may have gaps between its marks, so its centre is a mean and needn't be a level. Weight in a distant band can pull a mark far out, and the centre too.", "The shares of the highest filled and the lowest empty state are means over any states that are degenerate with them. Those within 0.3 eV can differ, since a flatter band nearby can outweigh that state.", "The rest of the states lies in shells that aren't named, such as most elements' outer s, or in no orbital, as between the atoms.", "The remaining notes are on the crystal's structure and ground state.", "In a crystal of molecules, the gap in r²SCAN+rVV10 was typically 35 to 45% narrower than by G₀W₀ in our tests."], "structure": {"cell": {"a": 12.029, "b": 9.914, "c": 13.452, "beta": 114.04}, "sites": [["Ge", "4e", 0, 0.0073, 0.25], ["C", "8f", -0.001, 0.1818, 0.488], ["C", "8f", 0.0103, 0.348, 0.3101], ["C", "8f", 0.0164, 0.3105, 0.9567], ["C", "8f", 0.218, 0.2267, 0.2079], ["C", "8f", 0.2167, 0.3917, 0.8171], ["P", "8f", 0.0554, 0.1953, 0.1592], ["H", "8f", 0.0045, 0.2874, 0.6284], ["H", "8f", 0.0467, 0.3886, 0.5414], ["H", "8f", 0.0309, 0.4364, 0.17], ["H", "8f", 0.0522, 0.0989, 0.9969], ["H", "8f", 0.0943, 0.1511, 0.5185], ["H", "8f", 0.1073, 0.3488, 0.3642], ["H", "8f", 0.109, 0.3501, 0.9931], ["H", "8f", 0.1192, 0.3715, 0.7855], ["H", "8f", 0.2303, 0.3196, 0.1693], ["H", "8f", 0.2299, 0.4837, 0.7785], ["H", "8f", 0.2518, 0.0901, 0.0957], ["H", "8f", 0.2474, 0.2565, 0.7044], ["Cl", "8f", 0.2094, 0.0424, 0.4104]], "relaxed_in": "r²SCAN+rVV10", "starting_structure": "a measured one from the Crystallography Open Database"}, "values": {"filled_shells": {"Ge 4s": {"electrons_per_atom": 1.8, "centre_eV": -5.49, "lower_mark_eV": -10.1, "upper_mark_eV": 0.0}, "Ge 4p": {"electrons_per_atom": 2.1, "centre_eV": null, "lower_mark_eV": null, "upper_mark_eV": -0.1}, "C 2p": {"electrons_per_atom": 3.4, "centre_eV": null, "lower_mark_eV": null, "upper_mark_eV": -2.7}, "P 3p": {"electrons_per_atom": 2.8, "centre_eV": null, "lower_mark_eV": null, "upper_mark_eV": -1.4}, "H 1s": {"electrons_per_atom": 0.7, "centre_eV": -5.36, "lower_mark_eV": -10.5, "upper_mark_eV": -2.8}, "Cl 3p": {"electrons_per_atom": 5.6, "centre_eV": -1.41, "lower_mark_eV": -3.1, "upper_mark_eV": -0.6}}, "shares_within_0.3_eV_of_the_valence_band_top_percent": {"Cl 3p": 42, "Ge 4p": 22, "Ge 4s": 20, "P 3p": 7, "C 2p": 4, "H 1s": 2, "the rest": 3}, "shares_within_0.3_eV_of_the_conduction_band_bottom_percent": {"Ge 4p": 40, "P 3p": 19, "C 2p": 7, "H 1s": 7, "Cl 3p": 4, "Ge 4s": 2, "the rest": 22}, "shares_of_the_highest_filled_state_percent": {"Cl 3p": 43, "Ge 4p": 22, "Ge 4s": 19, "P 3p": 7, "C 2p": 5, "H 1s": 1, "the rest": 3}, "shares_of_the_lowest_empty_state_percent": {"Ge 4p": 23, "P 3p": 22, "H 1s": 13, "C 2p": 9, "Ge 4s": 7, "Cl 3p": 2, "the rest": 24}}, "ground_state": {"method": "r²SCAN+rVV10", "program": "our DFT code", "energy_above_hull_meV_per_atom": 41, "magnetic_order": "none"}, "notes_on_the_results": {"notes": ["Part of Ge 4p lies far down, among the s bands, which pull its lower mark down to −10.0 eV, and can pull its centre too, which comes out at −2.27 eV, so neither is given as a value.", "Part of C 2p lies far down, among the s bands, which pull its lower mark down to −8.8 eV, and can pull its centre too, which comes out at −4.98 eV, so neither is given as a value.", "Part of P 3p lies far down, among the s bands, which pull its lower mark down to −12.4 eV, and can pull its centre too, which comes out at −4.84 eV, so neither is given as a value."]}, "run_times": {"this_property": ["Our DFT code, r²SCAN+rVV10 single point with density of states (78 atoms, 4×4×4 k-mesh, 8×8×8 k-mesh for the density of states): 3.2 min on 16 vCPUs (AMD EPYC)."]}}